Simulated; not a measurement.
{"formula": "Li2SrTa2O7", "space_group": "Cmcm", "property": "elastic stiffness", "method": {"name": "r²SCAN, from the stresses under strains of about 1% with the atoms relaxed, at 0 K", "program": "dft", "known_error": "In our tests of r²SCAN on semiconductors and insulators without moments, the bulk modulus was typically 6% from the measured one (167 crystals), and the shear modulus 4%, mostly too high (57)."}, "notes": ["The constants are the independent ones, in Voigt's notation, with x along a and y in the plane of a and b.", "The first three moduli are a polycrystal's, as Hill's means of Reuss's and Voigt's bounds, and they give the sound speeds and the Debye temperature. The hydrostatic bulk modulus is a single crystal's, in the limit of zero pressure. The minimum conductivity is Cahill's estimate of what vibrations alone would carry in the same solid fully disordered, at high temperature, and isn't the crystal's.", "An elastically stable crystal can still have unstable vibrations.", "The values leave out spin–orbit coupling.", "The remaining notes are on the crystal's structure and ground state.", "The gap in r²SCAN is typically 20 to 30% too narrow, by our tests."], "structure": {"cell": {"a": 18.1, "b": 5.586, "c": 5.576}, "sites": [["Li", "8e", 0.24, 0, 0], ["Sr", "4c", 0, 0.2449, 0.25], ["Ta", "8g", 0.1155, 0.7463, 0.25], ["O", "4c", 0, 0.7911, 0.25], ["O", "8e", 0.115, 0, 0], ["O", "8e", 0.4044, 0, 0], ["O", "8g", 0.2182, 0.7202, 0.25]], "relaxed_in": "r²SCAN", "starting_structure": "a calculated one from the Materials Project"}, "values": {"bulk_modulus_GPa": 128, "shear_modulus_GPa": 90.1, "young_modulus_GPa": 219, "poisson_ratio": 0.22, "elastically_stable": true, "elastic_constants_GPa": {"C11": 128, "C12": 68.8, "C13": 65.4, "C22": 324, "C23": 137, "C33": 317, "C44": 141, "C55": 84.8, "C66": 86.7}, "density_g_per_cm3": 6.78, "hydrostatic_bulk_modulus_GPa": 111, "bulk_modulus_bounds_GPa": [111, 146], "shear_modulus_bounds_GPa": [84.7, 95.6], "universal_anisotropy_index": 0.95, "bulk_over_shear_modulus": 1.42, "young_moduli_along_x_y_z_GPa": [108, 250, 247], "linear_compressibilities_along_x_y_z_per_TPa": [6.54, 1.14, 1.31], "longitudinal_sound_speed_km_per_s": 6.06, "transverse_sound_speed_km_per_s": 3.65, "mean_sound_speed_km_per_s": 4.03, "debye_temperature_K": 528, "minimum_lattice_thermal_conductivity_W_per_m_K": 1.4}, "ground_state": {"method": "r²SCAN", "program": "dft", "energy_above_hull_meV_per_atom": 0, "magnetic_order": "none"}, "run_times": {"this_property": ["r²SCAN relaxation in a fixed cell for the elastic constants, 7 runs (24 atoms, 64 k-points): from 6 s (3 steps) to 29 s (6 steps) on 16 vCPUs (AMD EPYC), summing to 2.1 min."]}}